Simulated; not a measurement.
{"formula": "CsPdScCl6", "space_group": "P312", "property": "refractive index and optical absorption", "method": {"name": "r²SCAN+rVV10 by independent particles, moved to HSE06's gap, without excitons, local fields, phonons or spin–orbit coupling", "program": "dft", "known_error": "We have no test on magnets, and in our tests on 54 other crystals with direct gaps over 1.2 eV, it missed the refractive index measured below the gap by 3% on average."}, "notes": ["In a magnet one shift for all transitions is crude, and those within an ion's own shell, which colour many such crystals, are missing.", "The onsets share the error of HSE06's gap. In our one test on a magnet of a 4d or 5d metal HSE06's gap was about 2 eV wider than the measured one, and in 44 magnetic insulators of 3d metals it missed by 0.7 eV on average.", "Coordinates of k are in the reciprocal axes of the conventional cell.", "The remaining notes are on the crystal's structure and ground state.", "Without a U, the gap in r²SCAN+rVV10 of a compound with moments on an open d shell can be several times too narrow.", "r²SCAN+rVV10 can choose the wrong magnetic order, or give one to a crystal that really has none."], "caution": "The crystal's structure or ground state is in some doubt; see the notes after the results.", "structure": {"cell": {"a": 6.436, "c": 7.857}, "sites": [["Cs", "1a", 0, 0, 0], ["Pd", "1d", "1/3", "2/3", 0.5], ["Sc", "1f", "2/3", "1/3", 0.5], ["Cl", "6l", 0.3653, 0.0038, 0.6829]], "relaxed_in": "r²SCAN+rVV10", "starting_structure": "a calculated one from the Alexandria database"}, "values": {"refractive_index_at_long_wavelengths": 1.76, "electronic_permittivity": 3.1, "refractive_index_at_589_nm": 1.81, "refractive_index_at_589_nm_by_polarisation": {"across c": 1.83, "along c": 1.78}, "birefringence_at_long_wavelengths": 0.033, "birefringence_at_589_nm": 0.045, "abbe_number": 20, "onset_of_direct_absorption_at_1_per_μm_eV": 3.51, "onset_above_band_gap_eV": 0.87, "onset_of_direct_absorption_at_10_per_μm_eV": 3.64, "direct_absorption_at_589_nm_per_μm": 0, "efficiency_of_an_ideal_solar_cell_0.5_μm_thick_by_direct_absorption_percent": 0.9}, "ground_state": {"method": "r²SCAN+rVV10", "program": "dft", "energy_above_hull_meV_per_atom": 77, "magnetic_order": "ferromagnetic", "kind_of_order_is_decided_in_this_method": false}, "notes_on_the_results": {"notes": ["Every transition is moved up by 1.27 eV, which makes the least direct gap 3.48 eV, as in HSE06. The band gap in HSE06 is 2.64 eV, and without a phonon or the flip of a spin nothing is absorbed between the two.", "The transition across r²SCAN+rVV10's least direct gap, at a point near k = (0.67, −0.33, 0.08), is weak: its Kane energy 2|p|²/m is 0.04 eV, as a mean over polarisations (0.00 across c and 0.13 along c). No transition at that point up to 3.0 eV higher has a mean Kane energy of 1 eV.", "The polarisations' onsets lie close together: their spread, from where one reaches 1 per μm to where all do, is 0.07 eV.", "Up to 10 eV, the mean ε₂, smoothed by 0.1 eV, has 5 peaks, of which the lowest in energy and the most prominent are 0.77 at 3.7 eV, 2.7 at 4.5 eV, 2.9 at 6.3 eV and 2.9 at 8.1 eV.", "Sunlight (AM1.5G) offers 4.6 mA/cm² above the band gap of 2.64 eV, of which a film 500 nm thick on a mirror, with no reflection at its front, absorbs 0.4 by direct transitions. With only the radiative loss of a perfect absorber with that gap, a film's efficiency would be 0.9%.", "The remaining notes are on the crystal's structure and ground state.", "The magnetic order is undecided, since the lowest states are too close to rank with confidence."]}, "run_times": {"this_property": ["HSE06 single point with band energies (9 atoms, 24 k-points, bands at 2 k-points, spin-polarised): 22 s on 16 vCPUs (AMD EPYC).", "r²SCAN+rVV10 single point with independent-particle optics (9 atoms, 192 k-points, 101 bands, k·p interpolation between the k-points, spin-polarised): 21 s on 16 vCPUs (AMD EPYC).", "r²SCAN+rVV10 single point with independent-particle optics (9 atoms, 192 k-points, 1 k-point for the optics, 28 empty bands, spin-polarised): 23 s on 16 vCPUs (AMD EPYC).", "Together these used 18 vCPU-minutes."]}}